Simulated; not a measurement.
{"property": "charge levels of a point defect", "host": "zinc-blende GaP", "formula": "GaP", "space_group": "F-43m", "defect": "Zn on a site of Ga", "symbol": "Zn_Ga", "method": "The defects' values and the gaps are calculated by DFT, and not measured. The main ones are the hybrid HSE06's, with r²SCAN's beside them where those were obtained. The program is the DFT code, a plane-wave PAW code, at 420 eV, with one mean-value k-point in each supercell. In every functional the cell is held at r²SCAN's lattice, and the host's sites and the distances between them are r²SCAN's. At each charge r²SCAN relaxed many starts in the small cell (sites, bonds made or broken, spins and random moves), and the best of those in the main cell. HSE06 then relaxed the best few at the charges that might be stable, with further starts where a carrier might settle on one atom. In the main cell the lowest states' energies add r²SCAN's change from that k-point to a 2×2×2 mesh. Charged cells have Kumagai and Oba's correction (Phys. Rev. B 89, 195205), by our own code, with the static permittivity. Band edges are the perfect crystal's in the same functional, a hybrid's from a coarse mesh plus r²SCAN's change to a fine one, and they aren't shifted to the measured gap. As a check of the size, r²SCAN's lowest structures were relaxed again in the large cell. There is no spin–orbit coupling, dispersion term or vibrational energy. Each run's spin is collinear and fixed. Open shells with no net spin were tried only on dangling bonds in a covalent crystal, or where some moments had turned over by themselves. Holes on separate anions were mostly tried only with parallel spins, so their net spin is undecided.", "known_error": "Against 60 measured levels of pairs, most of them in Si and none a deep one in an oxide, this method's HSE06 missed by 0.09 eV on average and by at most 0.42, so close levels or spins may be in the wrong order, and 14 of the 60 came out metastable or at or beyond a band's edge. Against 18 measured binding energies HSE06 missed by 0.21 eV on average and by at most 0.74, nearly always binding too strongly. Other functionals' values weren't checked against measurements. Levels in wide-gap oxides and nitrides are probably less sure, since they move with the share of exact exchange. The large cell moved about 95% of r²SCAN's levels and bindings by 0.09 eV or less, though it tends to move a layered host's further. Searching 61 defects again, with three times the random moves, found a lower state in HSE06 for 5 of them, by 0.2 to 0.5 eV, and at 7 of 183 stable charges.", "definitions": "Each charge has the lowest sites, shape and spin that were found for it, so a level may join states on unlike sites. Levels are thermodynamic. Stable charges, structures and unlabelled values are HSE06's. A level at or just beyond an edge is of a localised state, and may lie inside the real gap, above all where HSE06's is too narrow. Another functional's values are for the same charges, from its own valence band, and may lie outside its own gap. They're left out where no such state was obtained in it, or its lowest isn't counted. A state isn't counted if a carrier has over 30% of its weight spread on the far half of the atoms, so shallow, hydrogen-like levels are missing, and such a donor or acceptor shows as charged across the gap. Nor is one in which the host breaks down at an extreme charge, by joining its anions with more holes than the parts bring or by further atoms leaving their sites, though most that have a milder charge's shape do count, as do most pairs with v_O at +2. Such states weren't searched in full. A state's energy is its cell's less the perfect cell's, with its electrons exchanged at the valence band's top and no reservoir for its atoms. Its nearest atoms are in Å from its middle. An atom's moment is the spin in its share of the cell, which can be a neighbour's dangling bond's. A small v is a vacancy.", "notes_with_values_in_HSE06_unless_they_name_another_method": [], "band_gap_eV": {"HSE06": 2.24, "r2SCAN": 1.84}, "stable_charges_in_HSE06": [-1], "charge_transition_levels": [], "states": [{"method": "HSE06, with r²SCAN's change to the finer mesh in its energy", "charge": -1, "stable_for_fermi_levels_eV": [0.0, 2.24], "net_spin_μB": 0, "structure": "One Zn lies on a 4-fold site of Ga, with 4 P at 2.36 Å.", "energy_eV": {"HSE06": 465.986}, "of_which_Kumagai_Oba_correction_eV": 0.116, "nearest_atoms": ["Zn 0.00 0.00 0.00", "P -1.36 -1.36 1.36", "P 1.36 1.36 1.36", "P 1.36 -1.36 -1.36", "P -1.36 1.36 -1.37"]}], "search": {"charges_tried": [-3, -2, -1, 0, 1], "r2SCAN_relaxations_in_the_small_cell": 219, "r2SCAN_relaxations_in_the_main_cell": 6, "HSE06_relaxations": 1}, "host_crystal": {"lattice": "relaxed in r²SCAN", "primitive_cell_Å": ["2.7255 -2.7255 0.0000", "-2.7255 0.0000 -2.7255", "2.7255 2.7255 0.0000"], "atoms_Å": ["Ga 0.0000 0.0000 0.0000", "P 1.3628 -1.3628 -1.3627"], "static_permittivity_in_r2SCAN_xx_yy_zz": [11.4, 11.4, 11.4], "supercells": {"small": {"atoms": 64, "nearest_image_Å": 10.9}, "main": {"atoms": 216, "nearest_image_Å": 16.4, "matrix": [[-3, -6, -3], [-3, 0, 3], [-3, 0, -3]], "k_point": [0.23, -0.23, -0.25]}, "large": {"atoms": 512, "nearest_image_Å": 21.8}}}, "run_times": ["search of many r²SCAN relaxations, four at a time, in the small cell, 5 runs (64 atoms): 283 to 1,106 s each on 16 vCPUs (AMD EPYC).", "r²SCAN relaxation, in the main cell, 7 runs: 4 to 7 s each on one H100.", "HSE06 band edges, in the primitive cell (2 atoms): 6 s on 32 vCPUs (AMD EPYC).", "r²SCAN band edges, in the primitive cell, 2 runs (2 atoms): 5 to 24 s each on 32 vCPUs (AMD EPYC).", "HSE06 relaxation, in the main cell, 2 runs: 10 to 11 s each on one H100.", "r²SCAN single point, in the main cell on 2×2×2 k-points, 3 runs: 7 s each on one H100.", "r²SCAN single point, in the main cell: 4 s on one H100.", "r²SCAN relaxation, in the large cell, 2 runs: 11 to 13 s each on one H100."]}